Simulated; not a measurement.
{"material": "amorphous Ge₃₉Ba₃₇Si₂₄ oxide", "nominal_atomic_percent": {"Ba": 14.07, "Ge": 14.83, "O": 61.98, "Si": 9.13}, "how_its_cells_were_made": "The learned potential PET-MAD-S 1.6 cooled 6 melts of about 100 atoms (starting temperature 3700 to 4300 K) at 81 to 95 K/ps, with its pressure corrected to DFT's, to 45% of their starting temperature, and then to 300 K in a few ps. VASP, in r²SCAN+rVV10 without spin, then relaxed each glass's atoms and volume at 0 K. Springs kept the hot anions from pairing. So fast a quench leaves more disorder than a real glass has, and the composition may really crystallise or unmix.", "cell": "Number 5 of 6. One cell's values scatter about the glass's.", "atoms_in_the_cell": {"Ba": 14, "Ge": 15, "O": 62, "Si": 9}, "structure": {"method": "A learned potential's quench, last relaxed in r²SCAN+rVV10 by our DFT code.", "cubic_cell_side_angstrom": 11.777, "positions_angstrom": {"Ba": [[5.73, 5.62, 6.95], [8.83, 8.82, 0.23], [4.9, 1.38, 7.85], [4.0, 8.67, 1.23], [9.6, 0.89, 10.72], [10.28, 2.77, 5.27], [9.76, 7.21, 4.26], [7.07, 10.94, 3.55], [5.54, 3.94, 11.49], [0.94, 2.46, 1.15], [4.41, 4.23, 3.47], [8.01, 9.19, 7.92], [8.87, 3.93, 1.65], [3.42, 0.25, 4.05]], "Ge": [[4.73, 9.63, 6.7], [9.41, 5.77, 7.51], [8.12, 3.52, 9.08], [10.35, 10.69, 4.7], [2.41, 5.55, 8.88], [2.49, 5.51, 0.15], [2.34, 3.24, 6.97], [11.34, 6.54, 9.85], [6.49, 0.32, 11.58], [3.97, 0.57, 0.46], [0.36, 7.03, 0.9], [7.1, 6.74, 2.07], [3.57, 8.53, 8.72], [0.66, 5.17, 3.4], [0.55, 9.88, 2.35]], "O": [[0.52, 10.38, 10.47], [3.1, 8.92, 7.07], [4.5, 11.21, 6.14], [3.0, 9.43, 10.11], [0.36, 6.77, 2.64], [11.72, 11.52, 1.96], [4.98, 9.22, 3.59], [8.03, 3.25, 4.11], [1.84, 3.95, 3.19], [10.85, 5.9, 6.49], [7.04, 7.56, 3.73], [9.03, 9.83, 5.35], [7.81, 1.79, 8.6], [0.79, 3.97, 6.55], [2.28, 0.07, 9.22], [0.27, 8.04, 9.3], [0.11, 1.09, 7.99], [9.08, 4.05, 7.63], [3.84, 5.4, 1.17], [8.85, 6.69, 1.93], [11.7, 8.81, 1.12], [10.21, 1.71, 1.46], [6.57, 4.29, 9.11], [6.92, 11.4, 7.46], [11.41, 11.65, 5.76], [9.75, 6.43, 9.1], [2.2, 2.49, 8.57], [6.51, 5.11, 1.93], [1.58, 6.4, 7.47], [10.82, 6.78, 11.51], [5.22, 9.19, 8.42], [8.03, 1.46, 5.93], [2.21, 10.01, 2.71], [9.06, 11.02, 1.53], [3.07, 2.2, 5.85], [9.84, 0.33, 3.74], [3.35, 4.53, 7.67], [6.02, 3.28, 5.98], [9.54, 0.08, 7.64], [3.04, 4.74, 10.42], [0.72, 5.28, 9.59], [11.29, 9.52, 3.8], [4.75, 6.57, 4.56], [0.52, 1.61, 10.55], [3.65, 6.86, 9.14], [9.02, 3.46, 10.53], [7.4, 10.96, 10.72], [3.48, 1.79, 1.55], [5.32, 11.33, 1.07], [7.22, 1.77, 0.36], [1.09, 6.04, 4.91], [0.87, 5.07, 0.73], [10.82, 4.52, 3.52], [8.22, 6.72, 6.75], [6.44, 7.89, 0.96], [5.9, 8.56, 5.91], [6.01, 1.4, 4.1], [1.96, 7.25, 0.08], [2.61, 11.29, 0.05], [9.86, 9.59, 9.79], [4.9, 1.03, 10.78], [11.59, 10.19, 7.93]], "Si": [[10.15, 0.25, 2.11], [5.55, 7.94, 4.37], [6.95, 2.42, 4.96], [2.09, 10.74, 10.39], [11.39, 9.51, 9.41], [8.03, 0.73, 7.37], [0.69, 5.63, 6.4], [11.12, 11.61, 7.35], [1.23, 1.36, 9.17]]}}, "density": {"method": "The volume that VASP's r²SCAN+rVV10 gave after the learned potential's quench.", "known_error": "It was 4% from the measured density (root mean square) in 45 oxide glasses and dense films.", "g_per_cm3": 4.33}, "thermal_conductivity": {"method": "Calculated by the harmonic theory of Allen and Feldman, in r²SCAN+rVV10 without spin, by our plane-wave PAW DFT code. That relaxed the cell's atoms again at its volume, to 0.003 eV/Å, and found its force constants by perturbation theory, at 500 eV and Γ. They were interpolated to 4×4×4 wavevectors, with the long-ranged forces of the Born charges. A mode's diffusivity sums its couplings to the others by the heat flux, and we gave that sum's delta function a Gaussian's standard deviation of 1 meV, which is four spacings of the lower half of the modes. The modes have Bose–Einstein statistics, and the structure is frozen at every temperature. Anharmonicity, the long free paths of sound waves, any electrons' heat and a film's interfaces are left out.", "known_error": "It usually reads low, and it failed its check on films. For about 55 bulk oxide glasses at room temperature, it gave a median 0.8 of the measured value, and 0.65 to 1.1 for eight in ten. About a quarter of those were measured as diffusivities, which we multiplied by our own heat capacities. For 19 oxide and nitride films the median was 0.8 too, but that range was 0.5 to 1.6, and it predicted the changes between one laboratory's films no better than assuming none. In–Zn and In–Ga–Zn oxides read 0.45 to 0.75, and no oxide of Hf or Zr could be checked. Other temperatures are nearly unchecked, and the cold values can be much lower still, as Si₃N₄'s was at 100 K.", "cautions": ["Some of these results are doubtful; see the notes after them."], "at_300_k_w_per_m_k": 0.471, "along_x_y_and_z_at_300_k_w_per_m_k": [0.473, 0.469, 0.471], "by_temperature_w_per_m_k": {"100 K": 0.328, "150 K": 0.392, "200 K": 0.429, "250 K": 0.454, "300 K": 0.471, "400 K": 0.494, "500 K": 0.507, "600 K": 0.515}, "notes_on_the_results": {"cautions": ["In this cell, some interpolated modes away from Γ are imaginary, and are left out."]}}, "dielectric_response": {"method": "Perturbation theory in r²SCAN+rVV10 by our DFT code, on a shifted 2×2×2 mesh, with the ions' part from the harmonic modes at Γ. One soft mode can dominate that part in a cell.", "known_error": "These weren't themselves checked against measurements. In 356 oxide cells both constants were a median 2% above those of a method in VASP, whose static constant erred by about 25% against measured oxides. That one was 1.6 to 1.8 times too high for five of nine films with much La or Zr, and only 0.4 to 0.6 of the four highest measured constants, those of Nb₂O₅, SrTa₂O₆, LaLuO₃ and a bismuth borate.", "electronic_dielectric_constant": 2.87, "static_dielectric_constant": 10.7, "mean_born_charges_e": {"Ba": 2.65, "Ge": 3.08, "O": -1.8, "Si": 3.12}}, "run_times": ["r²SCAN+rVV10 relaxation, perturbation theory with a field and Allen–Feldman sums in our DFT code (100 atoms): 680 s on 16 vCPUs (AMD EPYC)."]}